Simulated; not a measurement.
{"formula": "InGaAl2S6", "space_group": "C2/c", "property": "Bader charges", "method": {"name": "r²SCAN, with Bader's analysis of the density", "program": "our DFT code", "known_error": "In our tests on over 100 crystals, our DFT code's and VASP's mean charges of an element differed by 0.01 e in the median, and by about 0.3 e at most, in perchlorates, where our DFT code's match a calculation with all the electrons."}, "notes": ["Sites are numbered by element in the order of the structure's list, and are given only where an element's atoms differ by 0.05 e or more.", "A Bader charge is not an oxidation state: in a salt it's usually smaller, and in an alloy it also counts how the atoms share the space.", "Our own script averages the atoms' charges, and gives any maximum of the density on a bond between two like atoms of a non-metal or metalloid to those atoms.", "The remaining notes are on the crystal's structure and ground state.", "The gap in r²SCAN is typically 20 to 30% too narrow, by our tests."], "structure": {"cell": {"a": 13.056, "b": 11.873, "c": 6.667, "beta": 116.07}, "sites": [["In", "4e", 0, 0.2271, 0.25], ["Ga", "4e", 0, 0.8191, 0.25], ["Al", "8f", 0.2023, 0.428, 0.2238], ["S", "8f", 0.104, 0.0941, 0.593], ["S", "8f", 0.1336, 0.2528, 0.0793], ["S", "8f", 0.1445, 0.4275, 0.4915]], "relaxed_in": "r²SCAN", "starting_structure": "a calculated one from the Alexandria database"}, "values": {"mean_charges_e": {"In": 1.45, "Ga": 1.35, "Al": 2.35, "S": -1.25}, "charges_of_unlike_sites_e": {"S1": -1.15, "S2": -1.09, "S3": -1.51}, "mean_basin_volumes_Å3": {"In": 16.5, "Ga": 12.9, "Al": 5.3, "S": 32.0}}, "ground_state": {"method": "r²SCAN", "program": "our DFT code", "energy_above_hull_meV_per_atom": 101, "magnetic_order": "none"}, "run_times": {"this_property": ["Our DFT code, r²SCAN single point with Bader charges (20 atoms, 90 k-points): 11 s on 16 vCPUs (AMD EPYC)."]}}